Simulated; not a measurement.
{"formula": "ScRu2", "space_group": "P6_3/mmc", "property": "surface energy and work function", "of": {"face": "(1 0 -1 0)", "termination": "Sc2Ru, with 2 Ru at 0.73 Å beneath it as cut"}, "method": {"name": "r²SCAN on a slab", "program": "dft", "known_error": "In our r²SCAN tests, work functions were 0.2 eV too low on average and up to 0.7 (37 faces of 16 crystals), and five elements' mean surface energies within 21% of measurement; compounds' are untested."}, "notes": ["The surface stress is rough: in our test on one face of a metal, it went from 0.8 to 1.9 N/m with the mesh and the thickness.", "The cut breaks 36.5 Sc–Ru (2.99 to 3.09 Å), 9.1 Ru–Ru (2.47 Å) and 9.1 Sc–Sc (3.17 Å) bonds per nm², for the two new faces together.", "The slab is bare and stoichiometric. A learned potential (PET-OMat) chose its cut and starting positions, from which r²SCAN relaxed it. A reconstruction may have been missed, and no other thickness was tried."], "structure": {"cell": {"a": 5.096, "c": 8.607}, "sites": [["Sc", "4f", "1/3", "2/3", 0.0682], ["Ru", "2a", 0, 0, 0], ["Ru", "6h", 0.828, 0.656, 0.25]], "relaxed_in": "r²SCAN", "starting_structure": "a calculated one from the Materials Project", "slab": {"atoms": 36, "thickness_A": 13.2, "surface_cell": {"a": 5.1, "b": 8.61, "gamma": 90.0}}}, "values": {"surface_energy_J_per_m2": 2.35, "work_function_eV": 3.57, "tensile_surface_stress_averaged_over_directions_N_per_m": 3.0, "outer_atoms_move_out_from_slab_middle_A": {"Sc": -0.07, "Ru": 0.0}}, "ground_state": {"method": "r²SCAN", "program": "dft", "energy_above_hull_meV_per_atom": 0, "magnetic_order": "none"}, "run_times": {"this_property": ["The learned potential PET-OMat, first guess at the structure, which DFT may not use (12 atoms): 9 s on 4 vCPUs (Intel Xeon).", "The learned potential PET-OMat, screening and relaxations of candidate slabs, 4 runs (at most 112 atoms): from 74 s (1 face) to 4.0 min (12 faces) on 16 vCPUs (AMD EPYC), summing to 8.1 min.", "r²SCAN relaxation in a fixed cell, 5 runs (cell with vacuum): from 26 s (24 atoms, 64 k-points, 5 steps) to 3.7 min (72 atoms, 16 k-points, 9 steps) on 16 vCPUs, summing to 10 min.", "r²SCAN single point, 9 runs: from 22 s (24 atoms, 121 k-points, cell with vacuum) to 2.0 min (72 atoms, 33 k-points, cell with vacuum) on 16 vCPUs (AMD EPYC), summing to 10 min.", "r²SCAN single point (12 atoms, 968 k-points): 27 s on 4 vCPUs (AMD EPYC).", "Together these used 7.7 vCPU-hours.", "These runs were for 5 cuts of its faces together."]}}